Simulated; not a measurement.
{"formula": "SrLaPt4", "space_group": "F-43m", "property": "optical response and colour of a metal", "method": {"name": "r²SCAN", "program": "dft", "known_error": "In our tests on 21 metals, its reflectance near 633 nm missed the measured one by 4 percentage points in the median, but by 19 to 28 in copper, TiN and AuAl₂, and in an earlier test by 38 in VN."}, "notes": ["The spectrum is that of independent particles, without local fields or spin–orbit coupling. The free electrons' damping isn't calculated, but taken as 0.1 eV. The transitions between bands are smeared by 0.1 eV, and their lifetimes, which would smooth peaks and dips, are left out.", "A reflectance is a flat surface's at normal incidence, and the colour is that of its mirror reflection in daylight. They and ε are means over polarisations. The film is free-standing and has that mean ε, and the sunlight is AM1.5G. The sphere is far smaller than the wavelength, and a value for a range is a mean over photon energy. The dip is the lowest clear local minimum from 390 to 750 nm, and its place is only rough.", "r²SCAN misplaces the f levels of La, so the transitions from or to them are unreliable.", "The lowest plasmon is taken as the first energy at which ε₁ rises through zero with an ε₂ under 2, or under 5 if that zero is sharp. The strongest peak of energy loss can lie far higher. Over 8 eV ε₁ often grazes zero, so the plasmon can be many eV wide, and another zero could have counted. Its energy hasn't been tested against measurement."], "values": {"unscreened_plasma_energy_of_free_electrons_eV": 4.34, "lowest_plasmon_eV": 12.14, "interband_onset_eV": null, "reflectance_percent": {"450 nm": 46, "550 nm": 59, "633 nm": 63, "650 nm": 62}, "permittivity_at_633_nm": {"ε1": -7.2, "ε2": 24}, "dip_in_reflectance": {"wavelength_nm": 480, "reflectance_percent": 42}, "interband_ε2": {"0.5 eV": 32, "0.75 eV": 28, "1 eV": 43, "1.25 eV": 28, "1.5 eV": 25, "2 eV": 22, "3 eV": 16, "5 eV": 8.1}, "plasmonic_quality_−ε1/ε2_at_633_nm": 0.3, "colour_CIELAB": {"L*": 80, "a*": 5, "b*": 11, "C*": 12}, "sunlight_absorbed_by_an_opaque_piece_percent": 42, "daylight_through_a_10_nm_film_percent": 29, "absorption_of_a_small_sphere_in_water_um2_per_um3": {"400 to 700 nm": 16, "700 to 1350 nm": 4.5}, "mean_interband_ε2_from_800_to_2500_nm": 31}, "structure": {"cell": {"a": 7.817}, "sites": [["Sr", "4a", 0, 0, 0], ["La", "4c", 0.25, 0.25, 0.25], ["Pt", "16e", 0.6252, 0.6252, 0.6252]], "relaxed_in": "r²SCAN", "starting_structure": "a calculated one from the Alexandria database"}, "ground_state": {"method": "r²SCAN", "program": "dft", "energy_above_hull_meV_per_atom": 0, "magnetic_order": "none"}, "notes_on_the_results": {"notes": ["The mean ε₁ first rises through zero at 0.77 eV, but with an ε₂ of 32 that is too damped to count as a plasmon. The lowest zero that is sharp, or has little loss, is the plasmon at 12.14 eV.", "Up to 8 eV, the mean ε₂ of the transitions between bands has local peaks of 45 at 1.0 eV, 33 at 1.7 eV and 16 at 3.0 eV. It is already over 1 at 0.3 eV, the lowest energy that is looked at, so no onset is given. A clear window, in which it stays under 1 just above the plasmon, is looked for only where the plasmon lies under 5 eV.", "Between 0.5 and 5 eV, a small sphere of it in water absorbs with its most prominent peak at 2.37 eV, where its cross-section for each volume is 24 μm² per μm³ and ε is −2.5 + 11i. By 5 eV that cross-section has risen further, to 64. The sphere's plasmon needs ε₁ near −3.5 and a small ε₂."]}, "run_times": {"this_property": ["r²SCAN single point with independent-particle optics (6 atoms, 8×8×8 k-mesh, 119 bands, k·p interpolation between the k-points): 49 s on 4 vCPUs (AMD EPYC)."]}}